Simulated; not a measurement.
{"formula": "CsKYb2P2", "space_group": "P4mm", "property": "phonon spectrum", "method": {"name": "harmonic phonons by finite displacements in r²SCAN+rVV10", "program": "The DFT code for the forces and phonopy 4.13 for the interpolation, with our own scripts for the force constants and sums", "known_error": "In our tests on crystals that r²SCAN makes metals without moments, the entropy at 298 K was typically 2% from the measured one and at worst 13% too low (13 crystals), the highest optical frequency at Γ, without any longitudinal shift, typically 4% and at worst 14% (14), and the zone's boundary wasn't tested."}, "notes": ["The force constants are from frozen waves at 6 distinct wavevectors, on a superlattice that is at least 9 Å across. The softest waves were calculated again with more k-points.", "The band gap in r²SCAN+rVV10 is too small for Born charges, so the LO–TO splitting is left out near Γ, and the top of each band of modes may be too low. So may the highest frequency, and any gap between the bands may be too wide or not be real.", "On a superlattice under 10 Å across the displacements may be off by 5% or more, since it has few of the long waves on which they rest.", "The sums over the modes are given whether or not the crystal survives to each temperature, and leave out anharmonicity and thermal expansion.", "The k-points can move a metal's low modes far: in our tests a denser mesh raised one by half in one metal, and made a large imaginary one real in another.", "An instability that the Fermi surface causes between the calculated wavevectors could be missed, as could a weak one to a uniform strain.", "The Debye temperature is that of a Debye spectrum with the same mean frequency, and can lie far from the usual one, which rests on the sound waves.", "The dispersion's lines are in the reciprocal axes of the conventional cell, and run from Γ up to the wave that doubles the primitive cell. A point with * is interpolated, which is least sure for the lowest branches, and can make a real mode imaginary. On a superlattice under 10 Å across, a low mode with * can be off by half or more, as one was in our test of HfVGe. Without the LO–TO splitting, its longitudinal modes may be too low at ζ = 0, and any interpolated point is less sure.", "The values leave out spin–orbit coupling.", "The remaining notes are on the crystal's structure and ground state.", "r²SCAN binds trivalent Yb too weakly, by about 0.6 eV for each Yb atom beyond its usual error, and divalent YbCl₂ by 0.4, in our tests against measurement.", "r²SCAN puts ytterbium's filled 4f states too high, so the real gap may be much wider than r²SCAN's."], "caution": "Some of these results are doubtful; see the notes after them.", "structure": {"cell": {"a": 4.939, "c": 7.839}, "sites": [["Cs", "1a", 0, 0, 0], ["K", "1b", 0.5, 0.5, 0.2454], ["Yb", "2c", 0.5, 0, 0.6197], ["P", "1a", 0, 0, 0.4453], ["P", "1b", 0.5, 0.5, 0.8003]], "relaxed_in": "r²SCAN+rVV10", "starting_structure": "a calculated one from the Open Quantum Materials Database"}, "values": {"has_imaginary_modes": false, "highest_frequency_cm-1": 241, "optical_frequencies_at_gamma_cm-1": [44, 44, 66, 66, 72, 83, 97, 97, 106, 198, 206, 213, 213, 217, 217], "frequencies_at_zone_boundary_cm-1": {"Z": [13, 13, 40, 40, 46, 68, 68, 71, 71, 96, 96, 109, 199, 213, 213, 218, 218, 219], "M": [25, 25, 65, 65, 68, 76, 80, 82, 90, 90, 103, 109, 190, 203, 209, 209, 241, 241], "R": [37, 44, 49, 55, 59, 64, 70, 76, 78, 93, 103, 113, 189, 206, 215, 217, 230, 237], "A": [39, 39, 52, 52, 57, 68, 76, 80, 94, 94, 113, 119, 191, 207, 209, 209, 240, 240], "X": [44, 46, 53, 56, 56, 62, 70, 80, 83, 91, 98, 110, 189, 204, 215, 217, 228, 237]}, "dispersion_cm-1": {"(ζ, 0, 0)": {"ζ = 0": [0, 0, 0, 44, 44, 66, 66, 72, 83, 97, 97, 106, 198, 206, 213, 213, 217, 217], "ζ = 1/8*": [12, 17, 26, 46, 46, 65, 66, 74, 84, 96, 98, 108, 197, 205, 213, 216, 217, 220], "ζ = 1/4*": [26, 32, 44, 51, 53, 64, 64, 74, 89, 92, 98, 110, 194, 204, 214, 217, 221, 226], "ζ = 3/8*": [40, 41, 49, 56, 60, 63, 64, 76, 85, 95, 96, 111, 191, 204, 214, 217, 226, 234], "ζ = 1/2": [44, 46, 53, 56, 56, 62, 70, 80, 83, 91, 98, 110, 189, 204, 215, 217, 228, 237]}, "(ζ, ζ, 0)": {"ζ = 0": [0, 0, 0, 44, 44, 66, 66, 72, 83, 97, 97, 106, 198, 206, 213, 213, 217, 217], "ζ = 1/8*": [18, 24, 35, 40, 52, 64, 67, 76, 83, 97, 97, 109, 196, 205, 214, 217, 219, 221], "ζ = 1/4*": [32, 36, 46, 47, 60, 71, 73, 81, 89, 95, 95, 110, 191, 203, 213, 216, 229, 230], "ζ = 3/8*": [27, 32, 58, 60, 67, 75, 82, 82, 90, 90, 100, 110, 190, 202, 211, 212, 238, 238], "ζ = 1/2": [25, 25, 65, 65, 68, 76, 80, 82, 90, 90, 103, 109, 190, 203, 209, 209, 241, 241]}, "(0, 0, ζ)": {"ζ = 0": [0, 0, 0, 44, 44, 66, 66, 72, 83, 97, 97, 106, 198, 206, 213, 213, 217, 217], "ζ = 1/8*": [5, 5, 15, 43, 43, 67, 67, 71, 82, 97, 97, 107, 198, 209, 213, 213, 218, 218], "ζ = 1/4*": [9, 9, 29, 42, 42, 67, 67, 71, 79, 97, 97, 108, 198, 213, 213, 213, 218, 218], "ζ = 3/8*": [12, 12, 40, 40, 41, 68, 68, 71, 74, 97, 97, 109, 198, 213, 213, 218, 218, 218], "ζ = 1/2": [13, 13, 40, 40, 46, 68, 68, 71, 71, 96, 96, 109, 199, 213, 213, 218, 218, 219]}}, "density_of_states": {"bin_width_cm-1": 20, "percent_of_modes": [1, 10, 15, 17, 17, 8, 0, 0, 0, 6, 17, 10, 0]}, "mean_frequency_cm-1": 118, "mean_frequency_by_element_cm-1": {"Cs": 55, "K": 79, "Yb": 84, "P": 202}, "debye_temperature_of_the_mean_frequency_K": 226, "widest_gap_cm-1": 70, "branch_groups": [{"branches": 12, "range_cm-1": [0, 119], "kinetic_energy_percent": {"Yb": 46, "Cs": 25, "K": 25}}, {"branches": 6, "range_cm-1": [189, 241], "kinetic_energy_percent": {"P": 91}}], "zero_point_energy_meV_per_atom": 21.9, "vibrational_free_energy_meV_per_atom": {"50 K": 20, "100 K": 12, "200 K": -17, "298 K": -58, "600 K": -228, "1000 K": -512}, "vibrational_entropy_J_per_K_mol_atoms": {"50 K": 9.3, "100 K": 20.4, "200 K": 35.3, "298 K": 44.7, "600 K": 61.8, "1000 K": 74.5}, "isochoric_heat_capacity_J_per_K_mol_atoms": {"50 K": 12.6, "100 K": 19.2, "200 K": 23.1, "298 K": 24.1, "600 K": 24.7, "1000 K": 24.9}, "isochoric_specific_heat_at_298_K_J_per_g_K": 0.249, "mean_on_site_force_constant_N_per_m": {"Cs": 28, "K": 16, "Yb": 92, "P": 78}, "rms_displacement_along_one_axis_at_298_K_Å": {"Cs": 0.169, "K": 0.219, "Yb": 0.12, "P": 0.124}, "rms_displacement_along_one_axis_at_0_K_Å": {"Cs": 0.052, "K": 0.079, "Yb": 0.039, "P": 0.057}, "rms_displacement_by_axis_at_298_K_Å": {"Cs": {"c": 0.139, "perpendicular to c": 0.183}, "K": {"c": 0.173, "perpendicular to c": 0.239}, "Yb": {"c": 0.139, "perpendicular to c": 0.109}, "P": {"c": 0.132, "perpendicular to c": 0.12}}}, "ground_state": {"method": "r²SCAN+rVV10", "program": "dft", "energy_above_hull_meV_per_atom": 67, "magnetic_order": "none"}, "notes_on_the_results": {"notes": ["With so small a gap the electrons are smeared by 0.15 eV, as a metal's are, which can put some of them across it.", "The zone's boundary is listed only where a wave doubles the cell. The softest mode there has 64% of its kinetic energy on Yb, 22% on Cs and 12% on P, and moves the atoms mostly perpendicular to c.", "It's calculated as a metal, without LO–TO splitting, so if the real crystal has a gap, the top of each band of modes may be too low.", "The remaining notes are on the crystal's structure and ground state.", "Spin–orbit coupling takes the ground state's density of states at the Fermi level from 0.00 to 0.79 per eV per atom."]}, "run_times": {"this_property": ["r²SCAN+rVV10 single point (6 atoms, 512 k-points): 40 s on 4 vCPUs (Intel Xeon).", "r²SCAN+rVV10 single point, 42 runs: from 20 s (6 atoms, 512 k-points) to 4.0 min (12 atoms, 600 k-points) on 16 vCPUs, summing to 51 min.", "phonopy, phonon spectrum and thermal properties from given force constants (6 atoms): 1 s on 4 vCPUs (AMD EPYC).", "phonopy, phonon density of states from given force constants (6 atoms): 2 s on 4 vCPUs (AMD EPYC).", "phonopy, phonon dispersion from given force constants (6 atoms): 2 s on 4 vCPUs (AMD EPYC).", "Together these used 14 vCPU-hours."]}}